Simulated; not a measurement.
{"formula": "BaMg2As2", "space_group": "P-3m1", "property": "surface energy and band edges", "of": {"face": "(1 0 -1 1)", "termination": "Mg, with As at 0.79 Å beneath it as cut"}, "method": {"name": "r²SCAN+rVV10 on a slab, with HSE06 for the band edges that are marked so", "program": "dft", "known_error": "In our tests on ten faces, ionisation energies were on average 0.4 eV off in HSE06 and 0.8 in r²SCAN, and up to 1.1 and 1.7 too low (MgO), and seven faces' affinities 0.3 and 0.4 eV off on average, and up to 0.9 and 1.2; the surface energy is untested."}, "notes": ["The cut breaks 5.2 Ba–As (3.34 Å) and 5.2 Mg–As (2.70 Å) bonds per nm², for the two new faces together.", "The slab is bare and stoichiometric. A learned potential (PET-OMat) chose its cut and starting positions, from which r²SCAN+rVV10 relaxed it, with its middle held. A reconstruction may have been missed.", "The remaining notes are on the crystal's structure and ground state.", "The gap in r²SCAN+rVV10 is typically 20 to 30% too narrow, by our tests."], "values": {"surface_energy_J_per_m2": 0.6, "ionisation_energy_eV": 3.79, "electron_affinity_eV": 2.39, "ionisation_energy_hse06_eV": 3.91, "electron_affinity_hse06_eV": 2.24, "gap_at_face_eV": 1.4, "tensile_surface_stress_averaged_over_directions_N_per_m": 0.4, "outer_atoms_move_out_from_slab_middle_A": {"Mg": -0.41}}, "structure": {"cell": {"a": 4.47, "c": 7.724}, "sites": [["Ba", "1a", 0, 0, 0], ["Mg", "2d", "1/3", "2/3", 0.3772], ["As", "2d", "1/3", "2/3", 0.7265]], "relaxed_in": "r²SCAN+rVV10", "starting_structure": "a calculated one from the Materials Project", "slab": {"atoms": 30, "thickness_A": 20.8, "surface_cell": {"a": 4.47, "b": 8.92, "gamma": 75.5}}}, "ground_state": {"method": "r²SCAN+rVV10", "program": "dft", "energy_above_hull_meV_per_atom": 0, "magnetic_order": "none"}, "run_times": {"this_property": ["The learned potential PET-OMat, first guess at the structure, which DFT may not use (5 atoms): 8 s on 4 vCPUs (Intel Xeon).", "The learned potential PET-OMat, screening and relaxations of candidate slabs, 3 runs (at most 128 atoms): from 19 s (1 face) to 3.0 min (12 faces) on 16 vCPUs (AMD EPYC), summing to 3.8 min.", "r²SCAN+rVV10 relaxation in a fixed cell, 7 runs (cell with vacuum): from 9 s (15 atoms, 16 k-points, 2 steps) to 38 s (60 atoms, 6 k-points, 4 steps) on 16 vCPUs (AMD EPYC), summing to 2.5 min.", "r²SCAN+rVV10 relaxation in a fixed cell (10 atoms, 16 k-points, cell with vacuum, 4 steps): 12 s on 4 vCPUs (AMD EPYC).", "r²SCAN+rVV10 single point, 7 runs (cell with vacuum): from 13 s (20 atoms, 15 k-points) to 34 s (40 atoms, 9 k-points) on 16 vCPUs, summing to 2.4 min.", "r²SCAN+rVV10 single point, 9 runs: from 5 s (5 atoms, 100 k-points) to 21 s (20 atoms, 12 k-points, cell with vacuum) on 4 vCPUs (AMD EPYC), summing to 1.8 min.", "r²SCAN+rVV10 single point with band energies, 4 runs (cell with vacuum): from 9 s (15 atoms, 25 k-points, bands at 16 k-points) to 61 s (60 atoms, 9 k-points, bands at 16 k-points) on 16 vCPUs (AMD EPYC), summing to 2.6 min.", "r²SCAN+rVV10 single point with band energies, 2 runs (5 atoms, bands at 1 k-point): 5 s (75 k-points) and 6 s (144 k-points) on 4 vCPUs (AMD EPYC).", "HSE06 single point with band energies (5 atoms, 144 k-points, bands at 1 k-point): 18 s on 16 vCPUs (AMD EPYC).", "HSE06 single point, 4 runs (cell with vacuum): from 28 s (10 atoms, 9 k-points) to 31 min (40 atoms, 4 k-points) on 16 vCPUs (AMD EPYC), summing to 42 min.", "Together these used 15 vCPU-hours.", "These runs were for 4 cuts of its faces together."]}}